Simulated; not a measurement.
{"formula": "CaIn2Sb", "space_group": "P4/mmm", "property": "Mössbauer parameters", "of": {"nucleus": "121Sb"}, "method": {"name": "r²SCAN+rVV10", "program": "dft", "known_error": "In our tests its isomer shifts missed 16 measured ones by 0.5 mm/s on average, and its quadrupole couplings missed 83 measured ones of various elements, three of them Sb's, by 10% in the median."}, "notes": ["The parameters are for atoms at rest. Velocities are for the γ ray of 37.13 keV. The coupling is eQVzz, for the ground level's tabulated quadrupole moment Q of −543 mb (Stone, IAEA, INDC(NDS)-0833, 2021).", "The isomer shift is against InSb, from the density at the nucleus by a straight line that is fitted to the measured shifts of 16 sites. In our tests that line put InSb itself at +0.47 mm/s, and not at zero. How well it ranks similar crystals hasn't been tested.", "Spin–orbit coupling is left out, which can move the gradients at and beside In and Sb. In our tests it moved some heavy elements' by next to nothing, and Bi's in Bi₂Se₃ by over half."], "structure": {"cell": {"a": 4.549, "c": 5.107}, "sites": [["Ca", "1a", 0, 0, 0], ["In", "2e", 0, 0.5, 0.5], ["Sb", "1c", 0.5, 0.5, 0]], "relaxed_in": "r²SCAN+rVV10", "starting_structure": "a calculated one from the Alexandria database"}, "values": {"sites": {"Sb": {"isomer_shift_mm_per_s": -1.2, "quadrupole_coupling_mm_per_s": -11.14, "Vzz_1e21_V_per_m2": 25.4, "asymmetry": 0, "Vzz_axis": "along c"}}}, "ground_state": {"method": "r²SCAN+rVV10", "program": "dft", "energy_above_hull_meV_per_atom": 91, "magnetic_order": "none"}, "notes_on_the_results": {"notes": ["By Löwdin's projections, Sb's valence shell holds 1.62 s and 3.49 p electrons, of which the p orbital along the axis of Vzz holds 0.98 electrons, and the two across it 1.25 each on average. These counts move charge from anions to cations, so they compare only between sites with like neighbours, and to about 0.03 electron. In our tests such counts followed large changes of a gradient, but not always those of about 10%. In a few test crystals an s electron was worth about −19 mm/s of shift, and a p electron +1."]}, "run_times": {"this_property": ["r²SCAN+rVV10 single point with electric field gradients, 2 runs (4 atoms): 8 s (3,564 k-points) and 17 s (9,464 k-points) on 16 vCPUs (AMD EPYC).", "r²SCAN+rVV10 single point (4 atoms, 2,016 k-points): 23 s on 4 vCPUs (AMD EPYC).", "Together these used 8.2 vCPU-minutes."]}}